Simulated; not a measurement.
{"formula": "GdBe13", "space_group": "Fm-3c", "property": "orbital make-up of the electronic states", "method": {"name": "r²SCAN, with Löwdin's projections of the states", "program": "our DFT code", "known_error": "In our tests on 61 crystals, our DFT code and VASP agreed within 0.05 eV on a centre and 1 point on a share nine times in ten, but another choice of orbitals often changes a share by 10 to 60% of itself, and typically moves a centre by 0.1 eV, or by 0.3 for an early metal's d and 0.7 for a metal's p."}, "notes": ["Our DFT code projects the states on free atoms' orbitals, made orthogonal by Löwdin's method, and our own script averages over energy, so counts and shares are approximate.", "A shell's centre is the mean energy of the middle 80% of its filled states, over all its element's atoms, and its marks are the means around their 10% and 90% points. Its count includes its share of the bonds, so a formally empty shell has one too.", "r²SCAN puts Gd's filled 4f states about 3 eV too high, and its empty ones too low.", "Energies are from the Fermi level, and states are counted down to −12 eV, or −17 for Gd 5d. A shell may have gaps between its marks, so its centre is a mean and needn't be a level. Weight in a distant band can pull a mark far out, and the centre too.", "Densities of states are of both spins, and are converged to about 5%, except beside narrow peaks and in dips. Those at the Fermi level are averaged over about 0.1 eV, so beside a steep edge they take in its tail.", "The d shell of Gd is wide enough to take in part of the neighbours' states, so its weight in the filled states and at the Fermi level can be too high.", "These states are calculated without spin–orbit coupling, which would split Gd 4f.", "The remaining notes are on the crystal's structure and ground state.", "r²SCAN can choose the wrong magnetic order in a metal."], "caution": "Some of these results are doubtful; see the notes after them.", "values": {"filled_shells": {"Gd 5d": {"electrons_per_atom": 2.1, "centre_eV": -2.5, "lower_mark_eV": -5.9, "upper_mark_eV": -0.4}, "Gd 4f": {"electrons_per_atom": 7.0, "centre_eV": -4.68, "lower_mark_eV": -4.8, "upper_mark_eV": -4.6}}, "states_at_the_fermi_level_per_eV_per_atom": 0.17, "mean_states_per_eV_per_atom_in_ranges_from_the_fermi_level": {"−1.5 to 0 eV": 0.17, "−0.3 to 0 eV": 0.21, "0 to 0.3 eV": 0.19, "0 to 1.5 eV": 0.14}, "shares_at_the_fermi_level_percent": {"Gd 5d": 24, "Gd 4f": 1, "the rest": 76}, "states_at_the_fermi_level_per_eV_per_atom_of_its_element": {"Gd 5d": 0.57, "Gd 4f": 0.018}}, "structure": {"cell": {"a": 10.217}, "sites": [["Gd", "8a", 0.25, 0.25, 0.25], ["Be", "8b", 0, 0, 0], ["Be", "96i", 0, 0.1136, 0.1763]], "relaxed_in": "r²SCAN", "starting_structure": "a calculated one from the Materials Project"}, "ground_state": {"method": "r²SCAN", "program": "our DFT code", "energy_above_hull_meV_per_atom": 0, "magnetic_order": "antiferromagnetic"}, "notes_on_the_results": {"notes": ["Within 1.5 eV of the Fermi level the density of states, per eV and atom and averaged over about 0.1 eV, is highest (0.33) at −1.40 eV. Within 1.5 eV of the Fermi level it is lowest (0.067) at −0.65 eV.", "The rest of the states lies in shells that aren't named, such as most elements' outer s, or in no orbital, as between the atoms. At the Fermi level it is so large that the named shells are a poor description. Most metals' empty p shells aren't projected on, so their neighbours' counts and shares take in part of that weight."]}, "run_times": {"this_property": ["Our DFT code, r²SCAN single point with density of states (56 atoms, 100 k-points, 567-point k-mesh for the density of states, spin-polarised): 90 s on 16 vCPUs (AMD EPYC)."]}}